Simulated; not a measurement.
{"formula": "LaPS", "space_group": "Pnma", "property": "band gap under pressure", "method": {"name": "r²SCAN, from cells of slightly less and more volume with the shape and atoms relaxed, at 0 K", "program": "dft", "known_error": "In our tests of r²SCAN on nine mostly stiff crystals without moments, the gap's dE/d ln V was on average 1.0 eV from the measured one and its dE/dP 7 meV per GPa, though a soft crystal's error per GPa can be many times that."}, "caution": "Some of these results are doubtful; see the notes after them.", "structure": {"cell": {"a": 5.737, "b": 5.636, "c": 17.342}, "sites": [["La", "4c", 0.0163, 0.25, 0.1374], ["La", "4c", 0.483, 0.25, 0.8504], ["P", "8d", 0.1879, 0.0497, 0.503], ["S", "4c", 0.0144, 0.25, 0.311], ["S", "4c", 0.4876, 0.25, 0.6801]], "relaxed_in": "r²SCAN", "starting_structure": "a calculated one from the Materials Project"}, "values": {"gap_slope_with_pressure_meV_per_GPa": 17.5, "gap_slope_with_log_volume_eV": -1.28, "least_direct_gap_slope_with_log_volume_eV": 0.64, "hydrostatic_bulk_modulus_GPa": 73.2}, "ground_state": {"method": "r²SCAN", "program": "dft", "energy_above_hull_meV_per_atom": 0, "band_gap_eV": 0.49, "magnetic_order": "none"}, "notes_on_the_results": {"notes": ["With 2% less and more volume (steps of 0.02 in ln V), and the shape and atoms relaxed, the pressure changes by +1.53 and −1.39 GPa, which is a bulk modulus of 73.2 GPa. Each 1% of volume changes a by 0.34%, b by 0.29% and c by 0.37%.", "The r²SCAN gap changes by +24 meV when squeezed and by −27 meV when stretched, so dE/d ln V is −1.28 eV and dE/dP is 17.5 meV per GPa.", "The least direct gap changes by −12 meV when squeezed and by +14 meV when stretched, so its dE/d ln V is 0.64 eV and its dE/dP is −8.8 meV per GPa.", "A slope of under 1 eV in the volume is within the method's error, so even its sign is unsure.", "The remaining notes are on the crystal's structure and ground state.", "Learned potentials relaxed some other structures of this formula and put them higher, and DFT didn't calculate them, so one may still be lower.", "In r²SCAN, a gap as narrow as this crystal's is often half the real one, or less."]}, "run_times": {"this_property": ["r²SCAN relaxation in a fixed cell, 6 runs (24 atoms, 80 k-points): from 16 s (1 step) to 39 s (5 steps) on 16 vCPUs (AMD EPYC), summing to 3.0 min.", "r²SCAN single point with band energies, 3 runs (24 atoms, 50 k-points, bands at 27 k-points): 17 to 20 s each on 16 vCPUs (AMD EPYC), summing to 55 s.", "Together these used 62 vCPU-minutes."]}}